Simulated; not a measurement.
{"formula": "Ba5MgIn4", "space_group": "P4/mmm", "property": "optical response and colour of a metal", "method": {"name": "r²SCAN", "program": "dft", "known_error": "In our tests on 21 metals, its reflectance near 633 nm missed the measured one by 4 percentage points in the median, but by 19 to 28 in copper, TiN and AuAl₂, and in an earlier test by 38 in VN."}, "notes": ["The spectrum is that of independent particles, without local fields or spin–orbit coupling. The free electrons' damping isn't calculated, but taken as 0.1 eV. The transitions between bands are smeared by 0.1 eV, and their lifetimes, which would smooth peaks and dips, are left out.", "A reflectance is a flat surface's at normal incidence, and the colour is that of its mirror reflection in daylight. They and ε are means over polarisations. The film is free-standing and has that mean ε, and the sunlight is AM1.5G. The sphere is far smaller than the wavelength, and a value for a range is a mean over photon energy.", "The lowest plasmon is taken as the first energy at which ε₁ rises through zero with an ε₂ under 2, or under 5 if that zero is sharp. The strongest peak of energy loss can lie far higher. Over 8 eV ε₁ often grazes zero, so the plasmon can be many eV wide, and another zero could have counted. Its energy hasn't been tested against measurement."], "values": {"unscreened_plasma_energy_of_free_electrons_eV": 3.51, "least_unscreened_plasma_energy_over_polarisations_eV": 2.38, "polarisation_of_plasmon_and_onset": "across c", "lowest_plasmon_eV": 8.98, "interband_onset_eV": null, "reflectance_percent": {"450 nm": 57, "550 nm": 64, "633 nm": 63, "650 nm": 63}, "permittivity_at_633_nm": {"ε1": -8.7, "ε2": 14}, "interband_ε2": {"0.5 eV": 52, "0.75 eV": 36, "1 eV": 21, "1.25 eV": 19, "1.5 eV": 20, "2 eV": 14, "3 eV": 4.7, "5 eV": 3.0}, "plasmonic_quality_−ε1/ε2_at_633_nm": 0.61, "colour_CIELAB": {"L*": 84, "a*": -4, "b*": 6, "C*": 7}, "sunlight_absorbed_by_an_opaque_piece_percent": 38, "daylight_through_a_10_nm_film_percent": 36, "width_of_hyperbolic_range_eV": 0.0, "absorption_of_a_small_sphere_in_water_um2_per_um3": {"400 to 700 nm": 35, "700 to 1350 nm": 6.9}, "mean_interband_ε2_from_800_to_2500_nm": 27}, "structure": {"cell": {"a": 4.271, "c": 21.615}, "sites": [["Ba", "1a", 0, 0, 0], ["Ba", "2g", 0, 0, 0.1969], ["Ba", "2g", 0, 0, 0.3912], ["Mg", "1d", 0.5, 0.5, 0.5], ["In", "2h", 0.5, 0.5, 0.0989], ["In", "2h", 0.5, 0.5, 0.2959]], "relaxed_in": "r²SCAN", "starting_structure": "a calculated one from the Alexandria database"}, "ground_state": {"method": "r²SCAN", "program": "dft", "energy_above_hull_meV_per_atom": 71, "magnetic_order": "none"}, "notes_on_the_results": {"notes": ["The free electrons' plasma energy is 3.51 eV (4.0 across c and 2.4 along c). The plasmon is given for light polarised across c, where the crystal conducts best. With the transitions between bands, the lowest plasmon lies at 8.98 eV, where that polarisation's ε₁ rises through zero and ε₂, with the free electrons' part, is 0.51.", "Up to 8 eV, the mean ε₂ of the transitions between bands has a local peak of 2.4 at 6.6 eV. For light polarised across c, the ε₂ of the transitions between bands is already over 1 at 0.3 eV, the lowest energy that is looked at, so no onset is given. A clear window, in which it stays under 1 just above the plasmon, is looked for only where the plasmon lies under 5 eV.", "The absorption of a small sphere of it in water has no strong, clear peak between 0.5 and 5 eV, but rises to 132 μm² per μm³ by 5 eV. The sphere's plasmon needs ε₁ near −3.5 and a small ε₂."]}, "run_times": {"this_property": ["r²SCAN single point with independent-particle optics (10 atoms, 144 k-points, 36-point k-mesh for the optics, 188 bands, k·p interpolation between the k-points): 2.5 min on 4 vCPUs (Intel Xeon)."]}}